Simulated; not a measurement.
{"formula": "C10H14CdN4O4", "space_group": "P-1", "property": "Seebeck coefficient against doping and temperature", "of": {"carriers": "holes"}, "method": {"name": "Boltzmann equation at a constant relaxation time, on HSE06's bands with spin–orbit coupling, as our own script fitted them to its levels and r²SCAN's", "program": "The DFT code and BoltzTraP2 26.3.1", "known_error": "In our only tests with gaps over 1 eV in r²SCAN, on three oxides and TiCoSb, whose gaps reach 2.2 eV, it fell short of all 14 measured coefficients, typically by a third."}, "notes": ["BoltzTraP2 interpolated the bands from 527 k-points that symmetry leaves distinct, and misses further points near the edges by about 3 meV.", "Each mass is that of one parabolic band with as many holes and the same conductivity or Seebeck coefficient.", "The values without an axis are for grains of all orientations side by side. In so low a symmetry the axes are the conductivity's principal ones, which are found anew at each doping and temperature.", "While one sign of carrier conducts, the coefficient depends on how the relaxation time changes with energy, and not on its length. The second set of values has scattering in proportion to the density of states, which in doped crystals missed measurements by more, nearly always falling short, and sometimes had the wrong sign.", "The highest power factor is sought among the dopings of 10¹⁷ to 10²¹ per cm³ that give the coefficient the carriers' own sign, and leave the Fermi level within 0.5 eV of the gap.", "Doping only moves the Fermi level in the static crystal's bands, which is crude at 10²¹ per cm³. Phonon drag and polarons are left out, and whether the crystal can be so doped or so heated isn't calculated.", "The remaining notes are on the crystal's structure and ground state.", "The gap in r²SCAN+rVV10 is typically 20 to 30% too narrow, by our tests."], "caution": "Some of these results are doubtful; see the notes after them.", "structure": {"cell": {"a": 5.13, "b": 7.584, "c": 8.948, "alpha": 67.68, "beta": 89.49, "gamma": 73.84}, "sites": [["Cd", "1a", 0, 0, 0], ["C", "2i", -0.0058, 0.6474, 0.6953], ["C", "2i", 0.0896, 0.7784, 0.7394], ["C", "2i", 0.2041, 0.3964, 0.2026], ["C", "2i", 0.4417, 0.7821, 0.3828], ["C", "2i", 0.4262, 0.1933, 0.7724], ["O", "2i", 0.1981, 0.1615, 0.7783], ["O", "2i", 0.4507, 0.7899, 0.1129], ["N", "2i", 0.041, 0.1883, 0.1397], ["N", "2i", 0.2195, 0.2948, 0.1069], ["H", "2i", 0.058, 0.5924, 0.6022], ["H", "2i", 0.2404, 0.8531, 0.6898], ["H", "2i", 0.2346, 0.7749, 0.3703], ["H", "2i", 0.328, 0.4944, 0.19], ["H", "2i", 0.3488, 0.2807, 0.0192], ["H", "2i", 0.4406, 0.9055, 0.4175], ["H", "2i", 0.4333, 0.354, 0.5199]], "relaxed_in": "r²SCAN+rVV10", "starting_structure": "a measured one from the Crystallography Open Database"}, "values": {"seebeck_coefficient_microvolt_per_K": null}, "ground_state": {"method": "r²SCAN+rVV10", "program": "dft", "energy_above_hull_meV_per_atom": 172, "magnetic_order": "none"}, "notes_on_the_results": {"notes": ["The fit to HSE06's levels misses by more than our check allows. So the figures are only a guide, and aren't counted as this crystal's values.", "The bands are r²SCAN's, corrected by a fit to HSE06's own levels at 64 k-points. Near the edges the fit misses a point that is left out of it by about 37 meV, on average.", "The bands have a gap of 5.98 eV, against a gap of 4.87 eV in r²SCAN with spin–orbit coupling.", "Within 0.3 eV of their top, the valence bands have maxima at Γ (one valley), at the zone-boundary point k = (0.5, 0.5, 0) (one valley, 0.18 eV lower), at the zone-boundary point k = (0, 0.5, 0) (one valley, 0.23 eV lower) and at a point near k = (0.26, 0, −0.35) (2 valleys, 0.23 eV lower). Here k is in the reciprocal axes of the conventional cell. Near the valence band's top the fit misses one of HSE06's own levels by 112 meV, so a valley there may be only the fit's, and the holes' masses and coefficients may be well off. Valleys with a barrier of under 15 meV between them count as one.", "The remaining notes are on the crystal's structure and ground state.", "Its volume ends 8% smaller than in the measured structure from which it began. The calculation leaves out thermal and zero-point expansion."]}, "run_times": {"this_property": ["r²SCAN single point, 2 runs (33 atoms): 5 s (36 k-points) and 12 s (140 k-points) on 16 vCPUs (AMD EPYC).", "r²SCAN single point with band energies, 3 runs (33 atoms, 36 k-points): from 9 s (bands at 15 k-points) to 17 s (bands at 46 k-points) on 16 vCPUs (AMD EPYC), summing to 39 s.", "r²SCAN+SOC single point with band energies, 9 runs (33 atoms, 36 k-points): from 24 s (bands at 97 k-points) to 1.9 min (bands at 98 k-points) on 16 vCPUs, summing to 10 min.", "Gaussian-process model of a hybrid's correction to the bands, 5 runs: 3 to 10 s each on 4 vCPUs (Intel Xeon), summing to 33 s.", "HSE06+SOC single point with band energies, 4 runs (33 atoms, 18 k-points, light settings): from 72 s (bands at 18 k-points) to 3.2 min (bands at 12 k-points) on 16 vCPUs, summing to 7.5 min.", "BoltzTraP2, band interpolation and Boltzmann transport (33 atoms, 14 bands, 527 irreducible k-points): 10 s on 4 vCPUs (Intel Xeon).", "BoltzTraP2, band interpolation and search for valleys (33 atoms, 14 bands, 527 irreducible k-points): 5 s on 4 vCPUs (Intel Xeon).", "Together these used 5.0 vCPU-hours."]}}